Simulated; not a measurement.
{"formula": "Ba2SeO5", "space_group": "I4mm", "property": "Seebeck coefficient against doping and temperature", "of": {"carriers": "electrons"}, "method": {"name": "Boltzmann equation at a constant relaxation time, on r²SCAN's bands with spin–orbit coupling", "program": "The DFT code and BoltzTraP2 26.3.1", "known_error": "In our only tests with gaps over 1 eV in r²SCAN, on three oxides and TiCoSb, whose gaps reach 2.2 eV, it fell short of all 14 measured coefficients, typically by a third."}, "notes": ["BoltzTraP2 interpolated the bands from 62 k-points that symmetry leaves distinct, and misses further points near the edges by about 1 meV.", "Each mass is that of one parabolic band with as many electrons and the same conductivity or Seebeck coefficient.", "The values without an axis are for grains of all orientations side by side.", "While one sign of carrier conducts, the coefficient depends on how the relaxation time changes with energy, and not on its length. The second set of values has scattering in proportion to the density of states, which in doped crystals missed measurements by more, nearly always falling short, and sometimes had the wrong sign.", "The highest power factor is sought among the dopings of 10¹⁷ to 10²¹ per cm³ that give the coefficient the carriers' own sign, and leave the Fermi level within 0.5 eV of the gap.", "Doping only moves the Fermi level in the static crystal's bands, which is crude at 10²¹ per cm³. Phonon drag and polarons are left out, and whether the crystal can be so doped or so heated isn't calculated.", "The remaining notes are on the crystal's structure and ground state.", "The gap in r²SCAN is typically 20 to 30% too narrow, by our tests."], "values": {"net_doping_per_cm3": [1e+18, 1e+19, 1e+20, 1e+21], "seebeck_coefficient_microvolt_per_K": {"300 K": [-441, -248, -90, -23], "600 K": [-534, -337, -156, -47], "900 K": [-589, -392, -204, -69]}, "seebeck_coefficient_with_scattering_by_density_of_states_microvolt_per_K": {"300 K": [-389, -200, -57, -6], "600 K": [-480, -284, -110, -13], "900 K": [-532, -335, -149, -22]}, "seebeck_coefficient_by_axis_microvolt_per_K": {"a": {"300 K": [-442, -249, -91, -24], "600 K": [-535, -339, -158, -48], "900 K": [-591, -394, -206, -71]}, "c": {"300 K": [-439, -246, -88, -20], "600 K": [-530, -333, -152, -40], "900 K": [-583, -386, -197, -59]}}, "conductivity_over_relaxation_time_1e18_per_ohm_m_s": {"300 K": [0.041, 0.41, 3.9, 29], "600 K": [0.039, 0.39, 3.7, 28], "900 K": [0.037, 0.37, 3.5, 28]}, "conductivity_over_relaxation_time_by_axis_1e18_per_ohm_m_s": {"a": {"300 K": [0.046, 0.46, 4.4, 34], "600 K": [0.044, 0.44, 4.2, 34], "900 K": [0.042, 0.42, 4.0, 33]}, "c": {"300 K": [0.031, 0.31, 2.9, 19], "600 K": [0.029, 0.29, 2.7, 18], "900 K": [0.026, 0.26, 2.5, 18]}}, "fermi_level_above_the_conduction_band_bottom_eV": {"300 K": [-0.07, 0.0, 0.11, 0.45], "600 K": [-0.19, -0.07, 0.09, 0.44], "900 K": [-0.34, -0.16, 0.05, 0.42]}, "conductivity_mass_in_electron_masses": {"300 K": [0.68, 0.69, 0.73, 0.97], "600 K": [0.72, 0.73, 0.76, 0.99], "900 K": [0.77, 0.77, 0.8, 1.0]}, "seebeck_mass_in_electron_masses": {"300 K": [0.67, 0.67, 0.68, 0.78], "600 K": [0.68, 0.68, 0.7, 0.78], "900 K": [0.7, 0.7, 0.71, 0.79]}, "highest_power_factor_over_relaxation_time_1e10_W_per_m_K2_s": {"300 K": 3.4, "600 K": 9.2, "900 K": 16}, "doping_at_that_power_factor_per_cm3": {"300 K": 5e+19, "600 K": 1e+20, "900 K": 3e+20}, "seebeck_coefficient_at_that_power_factor_microvolt_per_K": {"300 K": -132, "600 K": -136, "900 K": -139}, "gap_of_these_bands_eV": 2.6}, "structure": {"cell": {"a": 5.99, "c": 7.648}, "sites": [["Ba", "4b", 0, 0.5, 0], ["Se", "2a", 0, 0, 0.2294], ["O", "2a", 0, 0, 0.0107], ["O", "8c", 0.2044, 0.2044, 0.2781]], "relaxed_in": "r²SCAN", "starting_structure": "a calculated one from the Alexandria database"}, "ground_state": {"method": "r²SCAN", "program": "dft", "energy_above_hull_meV_per_atom": 28, "magnetic_order": "none"}, "notes_on_the_results": {"notes": ["The bands have a gap of 2.60 eV, against a gap of 2.60 eV without spin–orbit coupling.", "Within 0.3 eV of their bottom, the conduction bands have minima at Γ (one valley)."]}, "run_times": {"this_property": ["r²SCAN+SOC single point with band energies, 2 runs (8 atoms, 75 k-points): 6 s (bands at 40 k-points) and 11 s (bands at 43 k-points) on 16 vCPUs (Intel Xeon).", "r²SCAN+SOC single point with band energies (8 atoms, 75 k-points, bands at 3 k-points): 12 s on 4 vCPUs (Intel Xeon).", "BoltzTraP2, band interpolation and Boltzmann transport (8 atoms, 14 bands, 62 irreducible k-points): 8 s on 4 vCPUs (Intel Xeon).", "BoltzTraP2, band interpolation and search for valleys (8 atoms, 14 bands, 62 irreducible k-points): 3 s on 4 vCPUs (Intel Xeon).", "Together these used 6.1 vCPU-minutes."]}}